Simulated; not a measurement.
{"title": "C₂H₅* → H* + C₂H₄(g), at a threefold atom at the trench's edge and the dimer atom that it bears (In–C₂H₅ and bare As) on InAs(001)-β2(2×4)", "sort": "β-hydride elimination", "process": "epitaxy on InAs from the vapour, or its doping, pretreatment or contamination", "equation": "C₂H₅* → H* + C₂H₄(g)", "surface": "InAs(001)-β2(2×4): two As dimers on top and one in a trench. It is clean but for the reacting site. The site is a threefold atom at the trench's edge and the dimer atom that it bears (In and As), of which the first bears C₂H₅ and the second nothing. In the equation, * marks a group on the surface.", "series": [{"series": "β-hydride elimination, as the crystal changes (reaction: C₂H₅* → H* + C₂H₄(g); face: (001)-β2(2×4); cover of the other sites: none; site: a threefold atom at the trench's edge and the dimer atom that it bears; other atom's group: nothing)", "what_changes": "the crystal", "here": "InAs, at a threefold atom at the trench's edge and the dimer atom that it bears (In–C₂H₅ and bare As)"}, {"series": "β-hydride elimination, as the site changes (reaction: C₂H₅* → H* + C₂H₄(g); crystal: InAs; face: (001)-β2(2×4); cover of the other sites: none; other atom's group: nothing)", "what_changes": "the site", "here": "at a threefold atom at the trench's edge and the dimer atom that it bears (In–C₂H₅ and bare As)"}, {"series": "β-hydride elimination, as the reaction changes (crystal: InAs; face: (001)-β2(2×4); cover of the other sites: none; site: a threefold atom at the trench's edge and the dimer atom that it bears; other atom's group: nothing)", "what_changes": "the reaction", "here": "C₂H₅* → H* + C₂H₄(g), at a threefold atom at the trench's edge and the dimer atom that it bears (In–C₂H₅ and bare As)"}], "method": {"slab": "The slab has 7 atomic layers, and was built at the bulk's r²SCAN+rVV10 lattice constants. Its lowest two layers are held, as is the underside's ending of H on three dangling bonds in four. The top's reconstruction and cover were chosen, and weren't tested against others. For this record DFT relaxed all but the 56 held atoms of the slab's 131 (In₄₄As₅₆C₂H₂₉), in a periodic cell of 17.20 by 17.20 Å at 90° (2.96 nm²) that is 25 Å high.", "dft": "Plane-wave PAW DFT in our DFT code, with a cutoff of 510 eV (around which the plane waves fade out), the single k-point (0.25, 0.25), Gaussian smearing of 0.02 eV and a dipole correction. Each gas is one molecule in a box, at the same cutoff. Structures were converged on r²SCAN+rVV10's own forces, to 0.03 eV/Å unless a doubt says otherwise, by our optimiser, in which a learned potential only chooses the next point. Each energy is then a single point with a search for lower electronic states, magnetic ones included. The values in HSE06-D3(BJ), rev-vdW-DF2 and RPBE are such single points on r²SCAN+rVV10's structures, and not those methods' own minima or saddles. RPBE has no dispersion term, so can put a state that dispersion binds, as it does a large adsorbed molecule, far too high.", "search": "Paths were searched with the potential PET-MAD (PET-MAD-S 1.6, learned from r²SCAN without spin), with D3(BJ) added. From 4 choices of reacting atoms it relaxed 100 poses with the bonds half made, tried to climb from 14 of them to saddles, and drove the bonds from 10 other starts, and found 9 paths, repeats included. The choices were of these sorts: the group's β H atom goes to the In atom that bore the alkyl; the group's β H atom goes to a surface As atom that is bonded to its site; the group's β H atom goes to a surface In atom that is two bonds from its site. 3 of the lowest paths were then tried in DFT. The record gives one that runs downhill from the gas if there is one, and otherwise the lowest, preferring those without side reactions. Each saddle has a negative curvature in DFT, and was followed down on both sides. A lower path, or another reaction altogether, may exist.", "zero_point_terms": "They are harmonic, from the vibrations of 13 atoms at and around the reacting bonds, with all the others held. Each is for r²SCAN+rVV10's own states, and needn't suit a method whose value is between others."}, "known_errors": ["Too few measurements were found to check this sort of step. Against 2 barriers to ethylene's leaving from ethyl groups on Si(001), with and without Ge, with zero-point terms added and the lowest of our mechanisms for each, r²SCAN+rVV10 was off by 0.06 eV on average (3% of their mean size), and too high in 1. On the same structures the error was 0.17 eV (9%) in HSE06-D3(BJ), 0.16 eV (8%) in rev-vdW-DF2, 0.59 eV (31%) in RPBE. Both references rest on desorption peaks with an assumed prefactor, and are uncertain by about 15%.", "In 94 random steps of this kind, a second search with two to four times the tries found a path more than 0.1 eV lower, or one with no barrier, in 6, where barriers averaged 1.0 eV. Six slower ones hadn't ended, and neither search can find a mechanism that wasn't among its routes.", "On our structures, mostly of non-metals, VASP's single points repeated 133 of r²SCAN+rVV10's barriers to 0.008 eV on average (1% of their mean size), and 159 reaction energies to 0.012 eV (1%). A finer k-mesh moved such values by under 0.01 eV on average (under 1%), and by 0.17 eV at most.", "Energies are electronic ones, extrapolated to no smearing, with no zero-point, thermal or entropy terms and no spin–orbit coupling. They hold for this slab and coverage, and the slab's size wasn't varied for this case."], "reacting_bonds": {"site_and_mechanism": "the group's β H atom goes to a surface As atom that is bonded to its site", "bonds_to_form": ["H128–As4"], "bonds_to_break": ["C126–H128"], "bonds_free_to_break_or_stay": ["In14–C126", "In14–C125"]}, "outcome": "One saddle was found on the path.", "values": [{"quantity": "barrier", "definition": "The energy of the saddle less that of the path's start. In RPBE, another of the path's saddles or minima gives a larger value, which is the one given.", "eV": {"r²SCAN+rVV10": 1.37, "HSE06-D3(BJ)": 1.46, "rev-vdW-DF2": 1.34, "RPBE": 1.35}, "agreement": "The slab's 3 methods with dispersion span 0.12 eV, or 9% of r²SCAN+rVV10's value.", "zero_point_term_to_add_eV": {"r²SCAN+rVV10": -0.18}}, {"quantity": "reverse barrier", "definition": "The energy of the saddle less that of the path's end.", "eV": {"r²SCAN+rVV10": 0.52, "HSE06-D3(BJ)": 0.53, "rev-vdW-DF2": 0.55, "RPBE": 0.47}, "agreement": "The slab's 3 methods with dispersion span 0.03 eV, or 6% of r²SCAN+rVV10's value.", "zero_point_term_to_add_eV": {"r²SCAN+rVV10": -0.04}}, {"quantity": "reaction energy", "definition": "The energy of the products apart less that of the surface before the step. It's negative where the step releases energy. The surface after was relaxed from this path's end, and may not be in its lowest form.", "eV": {"r²SCAN+rVV10": 1.13, "HSE06-D3(BJ)": 1.22, "rev-vdW-DF2": 0.93, "RPBE": 0.6}, "agreement": "The slab's 3 methods with dispersion agree on the sign, and span 0.29 eV, or 26% of r²SCAN+rVV10's value. RPBE, without dispersion, has the same sign as r²SCAN+rVV10.", "zero_point_term_to_add_eV": {"r²SCAN+rVV10": -0.16}}, {"quantity": "reaction energy before anything leaves", "definition": "The energy of the path's end less that of the surface before the step.", "eV": {"r²SCAN+rVV10": 0.83, "HSE06-D3(BJ)": 0.9, "rev-vdW-DF2": 0.78, "RPBE": 0.88}, "agreement": "The slab's 3 methods with dispersion agree on the sign, and span 0.12 eV, or 14% of r²SCAN+rVV10's value. RPBE, without dispersion, has the same sign as r²SCAN+rVV10.", "zero_point_term_to_add_eV": {"r²SCAN+rVV10": -0.15}}, {"quantity": "desorption energy of what leaves", "definition": "The energy of the products apart less that of the path's end. It includes the surface's relaxation afterwards, and no barrier to it was searched for.", "eV": {"r²SCAN+rVV10": 0.3, "HSE06-D3(BJ)": 0.32, "rev-vdW-DF2": 0.15, "RPBE": -0.27}, "agreement": "The slab's 3 methods with dispersion agree on the sign, and span 0.17 eV, or 57% of r²SCAN+rVV10's value. RPBE, without dispersion, has the opposite sign to r²SCAN+rVV10.", "zero_point_term_to_add_eV": {"r²SCAN+rVV10": -0.01}}], "rate_constants": {"about": "log₁₀ of rates in s⁻¹ over one saddle at one site, by harmonic transition-state theory. Each takes its method's energies, and r²SCAN+rVV10's quantum vibrations of the atoms that the zero-point terms cover, with those under 50 cm⁻¹ raised to that. The spread is that of the methods with dispersion. It isn't the whole error, since tunnelling, other paths, anharmonic motion and the other atoms' entropy are left out. None is given where a barrier is too low for the theory, or from a molecule that the method binds by under 3kT. They haven't been checked against measurements, and aren't rates of growth or etching.", "tables": [{"of": "From the path's start over the saddle.", "rates": [{"celsius": 400, "log10_per_second": {"r²SCAN+rVV10": 3.7, "HSE06-D3(BJ)": 3.0, "rev-vdW-DF2": 3.9, "RPBE": 4.0}, "spread_in_decades": 0.9}, {"celsius": 550, "log10_per_second": {"r²SCAN+rVV10": 5.4, "HSE06-D3(BJ)": 4.8, "rev-vdW-DF2": 5.5, "RPBE": 5.6}, "spread_in_decades": 0.7}, {"celsius": 700, "log10_per_second": {"r²SCAN+rVV10": 6.5, "HSE06-D3(BJ)": 6.1, "rev-vdW-DF2": 6.7, "RPBE": 6.8}, "spread_in_decades": 0.6}]}, {"of": "Backwards from the path's end over the saddle. The molecule can desorb instead, so this doesn't rank gases by how readily they react.", "rates": [{"celsius": 400, "log10_per_second": {"r²SCAN+rVV10": 8.6, "HSE06-D3(BJ)": 8.4, "rev-vdW-DF2": null, "RPBE": null}}, {"celsius": 550, "log10_per_second": {"r²SCAN+rVV10": 9.2, "HSE06-D3(BJ)": 9.1, "rev-vdW-DF2": null, "RPBE": null}}, {"celsius": 700, "log10_per_second": {"r²SCAN+rVV10": 9.7, "HSE06-D3(BJ)": 9.6, "rev-vdW-DF2": null, "RPBE": null}}]}]}, "states": {"about": "All of these are r²SCAN+rVV10's, unless a key names another method. An atom's number is its place in the cell, and a bonded neighbour is any atom within about 1.3 times the sum of the covalent radii, which at a saddle can be a mere contact. Energies count from the surface before the step, with any arriving gas far away. An imaginary wavenumber is from DFT's curvature along a direction that the optimiser's model gave, so its size is a lower limit. Stiff vibrations are the harmonic ones above 1300 cm⁻¹, of the atoms around the reacting bonds alone. Bader's charges are left out where their basins were doubtful, and on a slab with covalent bonds between like atoms, where their signs can mislead. Löwdin's are on another scale, and are too positive by the electrons that their orbitals miss, as their mean shows. Atoms' moments are Hirshfeld's. A slab's gap and edges are those of the whole thin slab at its k-points, surface states and underside included, so they aren't the material's own. Those points omit Γ, so they can overstate even the slab's gap, and serve only to compare states. Where a molecule has no bound empty level, its LUMO is a state of its box. The dipole is the whole cell's, and is positive where its positive end is on top.", "in_order": [{"state": "the surface before the step", "is": "a minimum", "energy_eV": 0.0, "lengths_Å": {"H128–As4": 4.46, "C126–H128": 1.09, "In14–C126": 3.1, "In14–C125": 2.18}, "bonded_neighbours_Å": {"As4": "As6 2.43, In13 2.69, In14 2.70", "In14": "C125 2.18, As31 2.66, As4 2.70, As27 2.71", "C125": "H131 1.09, H130 1.09, C126 1.52, In14 2.18", "C126": "H128 1.09, H129 1.09, H127 1.09, C125 1.52", "H128": "C126 1.09"}, "loewdin_charges_e": {"As4": -0.02, "In14": 0.44, "C125": -0.52, "C126": -0.43, "H128": 0.19, "mean of all atoms": 0.03}, "moments_muB": {"cell": 1.0, "As4": 0.59}, "gap_eV": {"r²SCAN+rVV10": 0.51, "HSE06-D3(BJ)": 0.89}, "band_edges_from_the_vacuum_eV": {"r²SCAN+rVV10": {"highest_filled": -5.16, "lowest_empty": -4.65}, "HSE06-D3(BJ)": {"highest_filled": -5.34, "lowest_empty": -4.46}}, "dipole_e_Å": -0.47}, {"state": "the path's start", "is": "a minimum", "energy_eV": -0.02, "lengths_Å": {"H128–As4": 4.5, "C126–H128": 1.1, "In14–C126": 3.08, "In14–C125": 2.18}, "bonded_neighbours_Å": {"As4": "As6 2.42, In13 2.69, In14 2.70", "In14": "C125 2.18, As31 2.66, As27 2.70, As4 2.70", "C125": "H130 1.09, H131 1.09, C126 1.52, In14 2.18", "C126": "H129 1.09, H127 1.09, H128 1.10, C125 1.52", "H128": "C126 1.10"}, "loewdin_charges_e": {"As4": -0.02, "In14": 0.44, "C125": -0.52, "C126": -0.43, "H128": 0.17, "mean of all atoms": 0.03}, "moments_muB": {"cell": 1.0, "As4": 0.59}, "gap_eV": {"r²SCAN+rVV10": 0.52, "HSE06-D3(BJ)": 0.9}, "dipole_e_Å": -0.47}, {"state": "the saddle", "is": "a saddle", "energy_eV": 1.34, "lengths_Å": {"H128–As4": 1.61, "C126–H128": 1.75, "In14–C126": 3.1, "In14–C125": 2.32}, "angles_deg": {"C126–H128–As4": 145}, "imaginary_wavenumber_per_cm": 677, "stiff_vibrations_per_cm": [1444, 1466, 1501, 3074, 3121, 3143, 3214], "bonded_neighbours_Å": {"As4": "H128 1.61, As6 2.45, In14 2.68, In13 2.71", "In14": "C125 2.32, As31 2.64, As4 2.68, As27 2.70", "C125": "H130 1.09, H131 1.09, C126 1.43, In14 2.32", "C126": "H127 1.08, H129 1.08, C125 1.43", "H128": "As4 1.61"}, "loewdin_charges_e": {"As4": -0.02, "In14": 0.4, "C125": -0.48, "C126": -0.3, "H128": 0.06, "mean of all atoms": 0.03}, "moments_muB": {"cell": 1.0, "C126": 0.37, "As4": 0.17, "In14": 0.11}, "gap_eV": {"r²SCAN+rVV10": 0.61, "HSE06-D3(BJ)": 0.92}, "dipole_e_Å": -0.35}, {"state": "the path's end", "is": "a minimum", "energy_eV": 0.83, "lengths_Å": {"H128–As4": 1.51, "C126–H128": 4.4, "In14–C126": 3.05, "In14–C125": 2.42}, "stiff_vibrations_per_cm": [1447, 1520, 2183, 3094, 3122, 3173, 3222], "bonded_neighbours_Å": {"As4": "H128 1.51, As6 2.47, In14 2.72, In13 2.73", "In14": "C125 2.42, As31 2.65, As4 2.72, As27 2.74", "C125": "H130 1.09, H131 1.09, C126 1.38, In14 2.42", "C126": "H129 1.08, H127 1.08, C125 1.38", "H128": "As4 1.51"}, "loewdin_charges_e": {"As4": 0.04, "In14": 0.35, "C125": -0.4, "C126": -0.28, "H128": 0.04, "mean of all atoms": 0.03}, "moments_muB": {"cell": 1.0, "C126": 0.35, "In14": 0.18}, "gap_eV": {"r²SCAN+rVV10": 0.45, "HSE06-D3(BJ)": 0.66}, "dipole_e_Å": -0.3}, {"state": "the surface after the step", "is": "a minimum", "lengths_Å": {"H128–As4": 1.51}, "stiff_vibrations_per_cm": [2188], "bonded_neighbours_Å": {"As4": "H128 1.51, As6 2.47, In13 2.73, In14 2.75", "In14": "As31 2.68, As27 2.74, As4 2.75", "H128": "As4 1.51"}, "loewdin_charges_e": {"As4": 0.05, "In14": 0.21, "H128": 0.05, "mean of all atoms": 0.03}, "moments_muB": {"cell": 1.0, "In14": 0.45}, "gap_eV": {"r²SCAN+rVV10": 0.62, "HSE06-D3(BJ)": 0.84}, "band_edges_from_the_vacuum_eV": {"r²SCAN+rVV10": {"highest_filled": -4.85, "lowest_empty": -4.23}, "HSE06-D3(BJ)": {"highest_filled": -4.92, "lowest_empty": -4.08}}, "dipole_e_Å": -0.43}, {"state": "the leaving gas", "is": "a molecule of C₂H₄", "stiff_vibrations_per_cm": [1384, 1472, 1684, 3123, 3138, 3196, 3225], "bonded_neighbours_Å": {"C125": "H131 1.08, H130 1.08, C126 1.32", "C126": "H129 1.08, H127 1.08, C125 1.32"}, "loewdin_charges_e": {"C125": -0.29, "C126": -0.29, "mean of all atoms": 0.04}, "homo_lumo_gap_eV": {"r²SCAN+rVV10": 6.24, "HSE06-D3(BJ)": 7.1}}]}, "structures": {"about": "Positions in Å of the reacting groups and the atoms that hold them, with the vacuum along +z. The slab is periodic in its plane, so two bonded atoms may be printed a cell apart. The minima and saddles are r²SCAN+rVV10's.", "the path's start": "As4 8.69 7.45 15.76; As6 8.65 9.84 16.18; In13 6.41 6.66 14.58; In14 10.99 6.61 14.62; As27 10.88 4.30 13.23; As31 10.94 8.55 12.81; C125 12.78 6.83 15.86; C126 12.86 8.23 16.46; H127 13.76 8.35 17.07; H128 12.91 8.99 15.67; H129 12.00 8.46 17.09; H130 12.75 6.06 16.64; H131 13.63 6.61 15.21", "the saddle": "As4 8.56 7.48 15.84; As6 8.64 9.90 16.23; In13 6.32 6.63 14.59; In14 10.77 6.63 14.60; As27 10.88 4.30 13.22; As31 10.99 8.58 12.84; C125 11.94 6.46 16.60; C126 11.04 6.64 17.69; H127 11.02 7.58 18.23; H128 9.43 7.00 17.11; H129 10.65 5.78 18.21; H130 12.36 5.46 16.48; H131 12.70 7.23 16.47", "the path's end": "As4 8.67 7.53 15.81; As6 8.64 9.96 16.22; In13 6.40 6.67 14.56; In14 10.96 6.64 14.62; As27 10.90 4.28 13.25; As31 10.92 8.58 12.81; C125 12.84 7.18 16.05; C126 12.68 8.53 16.29; H127 13.12 9.27 15.63; H128 8.64 7.09 17.26; H129 12.08 8.89 17.12; H130 12.62 6.47 16.83; H131 13.61 6.87 15.35"}, "run_times": ["relaxations with the learned potential PET-MAD and D3(BJ) (131 atoms): 64 s on 8 vCPUs (AMD EPYC).", "search for the step's paths with the learned potential PET-MAD and D3(BJ) (131 atoms): 5,460 s on 16 vCPUs (AMD EPYC).", "a run of our DFT code that needed more memory, 8 runs (125 to 131 atoms): 413 to 1,470 s each on 16 vCPUs (AMD EPYC, Intel Xeon).", "r²SCAN+rVV10 relaxation in our DFT code, with the learned potential PET-MAD choosing the steps, 2 runs (125 to 131 atoms): 360 to 467 s each on 32 vCPUs (AMD EPYC).", "r²SCAN+rVV10 single point in our DFT code, with a search for lower electronic states, 5 runs (125 to 131 atoms): 489 to 1,119 s each on 16 vCPUs (AMD EPYC, Intel Xeon).", "r²SCAN+rVV10 search for saddles and their ends in our DFT code, with the learned potential PET-MAD choosing the steps (131 atoms): 4,754 s on 32 vCPUs (AMD EPYC).", "r²SCAN+rVV10 relaxation of a molecule in our DFT code, with the learned potential PET-MAD choosing the steps (6 atoms): 25 s on 8 vCPUs (Intel Xeon).", "r²SCAN+rVV10 single point of a molecule in our DFT code, with a search for lower electronic states (6 atoms): 75 s on 8 vCPUs (Intel Xeon).", "rev-vdW-DF2 single point of a molecule in our DFT code, with a search for lower electronic states (6 atoms): 10 s on 8 vCPUs (AMD EPYC).", "RPBE single point of a molecule in our DFT code, with a search for lower electronic states (6 atoms): 21 s on 8 vCPUs (Intel Xeon).", "HSE06-D3(BJ) single point of a molecule in our DFT code, with a search for lower electronic states (6 atoms): 10 s on 8 vCPUs (AMD EPYC).", "rev-vdW-DF2 single point in our DFT code, with a search for lower electronic states (131 atoms): 321 s on 16 vCPUs (AMD EPYC).", "RPBE single point in our DFT code, with a search for lower electronic states (131 atoms): 425 s on 16 vCPUs (AMD EPYC).", "HSE06-D3(BJ) single point in our DFT code, with a search for lower electronic states (131 atoms): 48 s on one H100.", "rev-vdW-DF2 single points on 4 structures in our DFT code, with a search for lower electronic states (131 atoms): 1,709 s on 16 vCPUs (AMD EPYC).", "RPBE single points on 4 structures in our DFT code, with a search for lower electronic states (131 atoms): 1,442 s on 16 vCPUs (Intel Xeon).", "HSE06-D3(BJ) single points on 4 structures in our DFT code, with a search for lower electronic states (131 atoms): 169 s on one H100.", "r²SCAN+rVV10 force constants by finite differences in our DFT code, 5 runs (125 to 131 atoms): 1,797 to 7,753 s each on 32 vCPUs (AMD EPYC, Intel Xeon).", "r²SCAN+rVV10 force constants by finite differences in our DFT code (6 atoms): 213 s on 8 vCPUs (Intel Xeon)."]}